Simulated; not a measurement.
{"material": "amorphous Ge₃₇Ga₁₄Te₄₉", "family": "infrared chalcogenide glasses", "design": {"base": "Te", "second": "Ge", "second_percent": 37, "third": "Ga", "third_percent": 14, "fourth": null, "fourth_percent": 0}, "nominal_atomic_percent": {"Ga": 14.0, "Ge": 37.0, "Te": 49.0}, "method": "One cell of this glass, which learned potentials quenched from the melt and DFT then relaxed. One cell's values scatter about the glass's. The melts were cooled under a load, which was chosen to bring six trial glasses near their measured densities. So fast a quench leaves more disorder than a real glass has, and the composition may really crystallise or unmix. VASP then calculated the cells in r²SCAN+rVV10 at one k-point, without spin. A cell counts as relaxed if no force is over 0.15 eV/Å. A learned potential proposes how the ions follow a strain or a field, and directions in which it slides are pinned. That can leave one cell's modulus a fifth too high. The moduli are Voigt's averages, an upper bound. Neighbours are counted within 0.4 Å of the sum of their covalent radii but not across four-membered rings, and their means are over the atoms. The mean bond length averages each kind of bond's median. The formation energy is from the elements' crystals and molecules, whose runs had their own cutoff and k-meshes, with no correction. The electrons' responses are plain r²SCAN's. The spectrum is of independent electrons on a finer mesh, with the empty bands raised by HSE06's shift. Tauc's line is fitted where α is 100,000 to 400,000 per cm. The index is at 1550 nm, from that spectrum alone. The index leaves out the defects' absorption, below the Tauc gap or under 0.25 eV in r²SCAN. A nearly gapless cell's index can be a fifth from the others'.", "check_against_measurements": {"summary": "Against measurements on chalcogenide films and glasses, this method's mean error, and its root-mean-square error in a change, were: density 3% low and 4% (32 cases, and 1 with no value); Young's modulus 14% low and 20% (32 cases); index 7% high and 11% (18 cases); dielectric constant κ 4% high and 24% (8 cases, and 2 with no value); Tauc gap 22% low and 29% (27 cases). Over amorphous materials of all sorts, they were 1% high and 2% for 50 bond lengths, and 1% high and 13% for 53 coordination numbers. Between like materials the Tauc gap did no better than predicting no change. There were too few cases to judge dielectric constant κ. No formation energy or thermal conductivity was compared.", "properties": {"density": {"bar": "met", "least_change_taken_as_resolved": "10%"}, "Young's modulus": {"bar": "missed, with an error in a change of 20%, against a bar of 13% and 44% for predicting no change", "least_change_taken_as_resolved": "22%"}, "refractive index": {"bar": "missed, with an error in a change of 11%, against a bar of 3.5% and 22% for predicting no change", "least_change_taken_as_resolved": "13%"}, "mean bond length": {"bar": "missed, with an error in a change of 2.7% among films, against a bar of 2% and 22% for predicting no change", "least_change_taken_as_resolved": "4%"}, "mean coordination number": {"bar": "missed, with an error in a change of 13% (15% among films), against a bar of 10% and 69% for predicting no change", "least_change_taken_as_resolved": "17%"}}, "failed": {"Tauc gap, between like materials": "an error in a change of 29%, against a bar of 9% and 24% for predicting no change"}}, "atoms_in_the_cell": {"Ga": 14, "Ge": 37, "Te": 49}, "density_g_per_cm3": 5.471, "youngs_modulus_gpa": 37.49, "mean_coordination": 3.18, "mean_bond_length_angstrom": 2.673, "formation_energy_ev_per_atom": -0.053, "bulk_modulus_gpa": 23.837, "shear_modulus_gpa": 15.143, "failures": [], "structure_from_the_learned_potential": {"cubic_cell_side_angstrom": 14.45, "positions_angstrom": {"Ga": [[6.969, 1.085, 11.471], [1.492, 14.363, 5.03], [4.898, 12.638, 3.481], [8.009, 1.003, 3.816], [0.316, 10.766, 4.493], [6.725, 8.957, 14.021], [5.785, 6.087, 5.581], [9.293, 4.072, 3.266], [9.71, 2.941, 9.165], [4.894, 12.616, 13.16], [1.026, 10.877, 8.556], [14.394, 11.888, 0.435], [0.775, 6.724, 13.949], [12.622, 12.392, 10.965]], "Ge": [[0.605, 0.322, 8.803], [3.982, 2.151, 13.356], [9.224, 12.621, 9.321], [4.077, 9.016, 11.204], [12.154, 7.649, 2.212], [6.416, 9.607, 10.306], [2.541, 5.7, 3.458], [7.628, 7.733, 1.879], [12.667, 0.427, 7.723], [7.834, 8.919, 6.501], [9.373, 8.5, 13.752], [13.201, 1.636, 11.811], [8.825, 7.197, 8.156], [2.044, 4.261, 7.579], [2.828, 3.877, 5.143], [7.997, 12.335, 5.319], [11.641, 12.55, 4.878], [7.611, 11.734, 1.483], [1.514, 5.764, 11.76], [10.823, 5.472, 1.861], [3.226, 7.224, 0.163], [2.637, 3.437, 11.509], [14.092, 2.379, 2.939], [10.969, 7.223, 5.056], [0.138, 6.251, 2.801], [14.311, 3.823, 9.033], [0.781, 2.073, 10.53], [6.224, 5.263, 9.92], [12.192, 3.805, 12.324], [12.267, 4.144, 0.316], [8.717, 2.514, 14.088], [2.81, 6.605, 8.017], [12.284, 9.48, 7.611], [2.251, 7.565, 10.197], [3.429, 10.648, 13.062], [2.437, 8.362, 6.389], [13.125, 0.388, 13.917]], "Te": [[12.046, 12.447, 13.579], [13.439, 5.628, 10.841], [2.718, 0.162, 7.315], [13.089, 11.018, 2.532], [0.981, 14.303, 0.492], [8.24, 6.391, 4.421], [7.187, 11.057, 8.141], [9.811, 9.318, 1.867], [7.1, 11.185, 12.359], [3.275, 10.639, 7.309], [13.495, 4.54, 4.503], [0.121, 8.237, 5.176], [13.821, 11.893, 6.716], [7.752, 1.14, 8.989], [5.557, 13.678, 1.101], [8.043, 4.656, 7.904], [14.445, 8.756, 9.607], [10.274, 9.84, 5.647], [0.917, 10.106, 13.228], [2.261, 12.308, 3.496], [6.324, 3.393, 12.618], [5.034, 7.004, 12.615], [11.079, 10.538, 9.928], [4.025, 3.389, 9.232], [5.394, 7.166, 8.003], [8.544, 14.444, 13.22], [10.066, 13.642, 6.914], [0.439, 4.232, 0.645], [8.808, 5.972, 0.162], [12.757, 7.742, 14.001], [11.523, 1.693, 1.089], [2.396, 1.91, 3.477], [9.788, 2.349, 5.14], [9.339, 13.284, 2.98], [9.797, 4.152, 11.472], [11.369, 6.749, 7.76], [0.804, 12.699, 10.482], [4.44, 0.117, 11.473], [4.012, 7.752, 4.319], [7.27, 2.778, 2.06], [6.033, 14.31, 5.244], [13.366, 0.466, 4.856], [4.248, 5.215, 1.508], [4.31, 9.603, 0.883], [5.353, 3.558, 5.551], [8.206, 7.617, 10.714], [11.508, 0.287, 10.367], [12.077, 3.103, 7.715], [6.451, 10.512, 3.687]]}}, "structure_relaxed_by_dft": {"cubic_cell_side_angstrom": 14.438, "positions_angstrom": {"Ga": [[6.982, 1.087, 11.51], [1.535, 14.33, 4.972], [4.9, 12.539, 3.39], [7.938, 1.017, 3.811], [0.307, 10.716, 4.534], [6.688, 8.91, 13.998], [5.776, 6.097, 5.537], [9.179, 4.1, 3.269], [9.715, 2.972, 9.17], [4.839, 12.618, 13.104], [1.034, 10.892, 8.591], [14.407, 11.892, 0.444], [0.792, 6.674, 14.008], [12.664, 12.438, 10.92]], "Ge": [[0.572, 0.453, 8.769], [3.95, 2.204, 13.309], [9.143, 12.583, 9.348], [3.988, 8.973, 11.132], [12.155, 7.619, 2.376], [6.339, 9.629, 10.353], [2.588, 5.575, 3.416], [7.665, 7.784, 1.848], [12.6, 0.346, 7.821], [7.78, 8.961, 6.475], [9.41, 8.536, 13.682], [13.244, 1.733, 11.767], [8.755, 7.224, 8.173], [2.06, 3.836, 7.477], [2.961, 3.742, 5.08], [7.961, 12.386, 5.245], [11.627, 12.559, 4.856], [7.663, 11.766, 1.41], [1.506, 5.761, 11.791], [10.805, 5.459, 1.919], [3.222, 7.237, 0.213], [2.618, 3.465, 11.435], [14.211, 2.315, 2.934], [10.966, 7.232, 5.148], [0.136, 6.104, 2.868], [14.138, 4.266, 8.877], [0.682, 2.384, 10.29], [6.15, 5.232, 9.945], [12.12, 3.812, 12.414], [12.215, 4.068, 0.412], [8.745, 2.538, 14.116], [2.78, 6.334, 7.924], [12.34, 9.462, 7.599], [2.237, 7.434, 10.087], [3.358, 10.646, 12.982], [2.415, 8.262, 6.442], [13.165, 0.415, 13.858]], "Te": [[12.083, 12.46, 13.54], [13.322, 5.735, 11.106], [2.72, 0.306, 7.281], [13.077, 11.097, 2.562], [1.073, 14.263, 0.373], [8.208, 6.484, 4.395], [7.098, 11.028, 8.212], [9.843, 9.343, 1.83], [7.059, 11.2, 12.369], [3.29, 10.575, 7.369], [13.709, 4.331, 4.653], [0.1, 8.181, 5.191], [13.905, 11.948, 6.719], [7.762, 1.163, 9.01], [5.518, 13.67, 1.039], [8.002, 4.67, 7.925], [0.022, 8.765, 9.677], [10.271, 9.83, 5.685], [0.887, 10.024, 13.287], [2.263, 12.208, 3.472], [6.358, 3.406, 12.646], [4.998, 7.006, 12.626], [11.135, 10.563, 9.9], [4.168, 3.345, 9.235], [5.34, 7.1, 7.967], [8.586, 14.422, 13.256], [9.884, 13.569, 6.876], [0.436, 4.156, 0.634], [8.899, 6.008, 0.126], [12.799, 7.733, 14.175], [11.561, 1.612, 1.159], [2.565, 1.796, 3.355], [9.643, 2.397, 5.168], [9.359, 13.336, 2.979], [9.781, 4.237, 11.44], [11.32, 6.786, 7.886], [0.843, 12.784, 10.477], [4.442, 0.14, 11.42], [3.956, 7.724, 4.31], [7.207, 2.756, 2.007], [5.928, 14.281, 5.157], [13.38, 0.439, 4.858], [4.33, 5.2, 1.448], [4.293, 9.655, 0.814], [5.53, 3.564, 5.398], [8.17, 7.744, 10.721], [11.473, 0.321, 10.459], [11.98, 3.012, 7.726], [6.444, 10.434, 3.503]]}}, "run_times": ["melt and quench on a learned NEP in LAMMPS, and an anneal on PET-MAD-S 1.6, 6 runs (100 atoms): 1,025 to 1,265 s each on 4 vCPUs (AMD EPYC).", "r²SCAN+rVV10 relaxation in VASP, 6 runs (100 atoms): 385 to 1,334 s each on 16 vCPUs (AMD EPYC).", "r²SCAN response to a field in VASP, 4 runs (100 atoms): 2,821 to 4,519 s each on 16 vCPUs (AMD EPYC, Intel Xeon).", "r²SCAN+rVV10 force constants in VASP, 3 runs (100 atoms): 419 to 1,071 s each on 16 vCPUs (AMD EPYC, Intel Xeon).", "r²SCAN+rVV10 elastic constants in VASP, 6 runs (100 atoms): 678 to 1,148 s each on 16 vCPUs (AMD EPYC, Intel Xeon).", "HSE06 levels in VASP, 4 runs (100 atoms): 185 to 253 s each on 16 vCPUs (AMD EPYC, Intel Xeon).", "r²SCAN optical spectrum in VASP, 4 runs (100 atoms): 449 to 793 s each on 16 vCPUs (AMD EPYC, Intel Xeon)."]}